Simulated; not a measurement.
{"formula": "Cs3Ca2I2Br5", "space_group": "I4/mmm", "property": "relaxed structure and formation energy", "method": {"name": "r²SCAN+rVV10", "program": "dft"}, "notes": ["A learned potential took the relaxation's first steps, and DFT finished it. No distortion of lower symmetry was looked for, except any that an order of spins or orbitals brings, so the crystal may be unstable against one.", "The values with spin–orbit coupling rest on a further run, with no atom moved. All the others leave it out.", "The hull is built from a list of measured and predicted phases of these elements, in the same method. Most of those were relaxed by a learned potential and then loosely by DFT, which in a few left the potential's cell as it was.", "A label such as Cs1 counts that element's sites, in the structure's order.", "The formation energy is relative to bcc Cs, fcc Ca, solid I₂ and solid Br₂.", "Our list of phases has no other structure of this formula, so none was compared.", "The gap of a halide in r²SCAN+rVV10 is typically 25 to 35% too narrow, by our tests.", "With spin–orbit coupling a gap in r²SCAN+rVV10 is usually too narrow, so it needn't be nearer the real one than the gap without."], "values": {"formation_energy_eV_per_atom": -2.134, "energy_above_hull_meV_per_atom": 0, "cohesive_energy_eV_per_atom": 3.56, "band_gap_eV": 4.82, "gap_is_direct": false, "least_direct_gap_eV": 4.84, "density_g_per_cm3": 3.9, "volume_Å3_per_atom": 40.17, "magnetic_order": "none", "formation_energy_with_spin_orbit_eV_per_atom": -2.127, "band_gap_with_spin_orbit_eV": 4.55, "least_direct_gap_with_spin_orbit_eV": 4.55, "dimensions_of_bonding": 3, "is_polar": false, "nearest_neighbours_Å": {"Ca–Br": 2.83, "Ca–I": 3.09, "Cs–I": 3.81, "Cs–Br": 3.82}, "neighbours": {"Cs1": "12 Br (8 at 3.94 and 4 at 4.00 Å) [CsBr₁₂ cuboctahedron]", "Cs2": "5 I (1 at 3.81 and 4 at 4.05 Å) and 4 Br at 3.82 Å", "Ca": "5 Br (4 at 2.83 and 1 at 2.85 Å) and 1 I at 3.09 Å [CaBr₅I octahedron]", "I": "1 Ca at 3.09 Å and 5 Cs (1 at 3.81 and 4 at 4.05 Å)", "Br1": "2 Ca at 2.85 Å (180° apart) and 4 Cs at 4.00 Å", "Br2": "2 Ca at 2.83 Å (176° apart) and 4 Cs (2 at 3.82 and 2 at 3.94 Å)"}, "lowest_mixture_of_other_formulas": [{"formula": "Cs2CaI2Br2", "space_group": "I4/mmm", "share_of_atoms": 0.583, "formation_energy_eV_per_atom": -2.045, "structure_is_by_analogy": true}, {"formula": "CsCaBr3", "space_group": "Pm-3m", "share_of_atoms": 0.417, "formation_energy_eV_per_atom": -2.254, "structure_is_from": "the Materials Project"}], "energy_above_that_mixture_meV_per_atom": -2}, "structure": {"cell": {"a": 5.656, "c": 30.134}, "sites": [["Cs", "2a", 0, 0, 0], ["Cs", "4e", 0, 0, 0.1764], ["Ca", "4e", 0, 0, 0.4053], ["I", "4e", 0, 0, 0.3027], ["Br", "2b", 0, 0, 0.5], ["Br", "8g", 0, 0.5, 0.0912]], "relaxed_in": "r²SCAN+rVV10", "before_relaxation": {"source": "a calculated one from the Alexandria database", "space_group": "I4/mmm", "cell": {"a": 5.773, "c": 30.868}, "sites": [["Cs", "2a", 0, 0, 0], ["Cs", "4e", 0, 0, 0.1778], ["Ca", "4e", 0, 0, 0.4059], ["I", "4e", 0, 0, 0.3043], ["Br", "2b", 0, 0, 0.5], ["Br", "8g", 0, 0.5, 0.0919]]}}, "notes_on_the_results": {"notes": ["Through its 1 I and 5 Br, Ca shares corners with 5 Ca (Ca–Br–Ca 176 to 180°). That count leaves out Cs.", "The relaxed crystal is itself among the listed phases, one from Alexandria.", "No moments survive from a start with parallel spins.", "The band gap is indirect, from the zone-boundary point k = (0.5, 0.5, 0) to Γ. The least direct gap lies at Γ. Here k is in the reciprocal axes of the conventional cell."], "on_the_method": {"known_error": "On compounds with a large volume per atom in our tests, it missed measured formation enthalpies by 0.06 eV per atom and volumes by 1.7% on average. Its competing phases and elements may have used any of our builds. Put on one zero, their energies agreed within 0.13 meV per atom in nine of ten, but about one magnetic run in fifty ended in another state."}}, "run_times": {"relaxation_and_ground_state": ["The learned potential PET-MAD, first guess at the structure, which DFT may not use (12 atoms): 11 s on 4 vCPUs (AMD EPYC).", "r²SCAN+rVV10 single point, 2 runs (12 atoms, 25 k-points): 8 s and 14 s (spin-polarised) on 4 vCPUs (Intel Xeon).", "r²SCAN+rVV10 relaxation (12 atoms, 25 k-points, 6 steps): 15 s on 4 vCPUs (Intel Xeon).", "r²SCAN+rVV10 relaxation (12 atoms, 100 k-points, 2 steps): 10 s on 16 vCPUs (AMD EPYC).", "r²SCAN+rVV10 single point with band energies (12 atoms, 25 k-points, bands at 30 k-points): 6 s on 16 vCPUs (AMD EPYC).", "r²SCAN+rVV10 single point with band energies (12 atoms, 25 k-points, bands at 10 k-points): 9 s on 4 vCPUs (AMD EPYC).", "r²SCAN+rVV10+SOC single point with band energies, 2 runs (12 atoms, 25 k-points): 12 s (bands at 8 k-points) and 12 s (with a search for the band edges over many further k-points) on 16 vCPUs (AMD EPYC).", "Together these used 14 vCPU-minutes."]}}